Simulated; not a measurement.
{"material": "amorphous Ge₃₀Se₄₈Te₂₂", "nominal_atomic_percent": {"Ge": 30.0, "Se": 48.0, "Te": 22.0}, "how_its_cells_were_made": "A learned potential (a NEP) cooled 6 melts of about 100 atoms (starting temperature 1200 K) at 0.7 K/ps, under 0.3 GPa, and another, PET-MAD, annealed them. VASP, in r²SCAN+rVV10 without spin, then relaxed each glass's atoms and volume at 0 K. The melts were cooled under a load, which was chosen to bring six trial glasses near their measured densities. So fast a quench leaves more disorder than a real glass has, and the composition may really crystallise or unmix.", "cell": "Number 4 of 6. One cell's values scatter about the glass's.", "atoms_in_the_cell": {"Ge": 30, "Se": 48, "Te": 22}, "structure": {"method": "A learned potential's quench, last relaxed in r²SCAN+rVV10 by our DFT code.", "cubic_cell_side_angstrom": 14.775, "positions_angstrom": {"Ge": [[8.68, 5.75, 1.55], [13.05, 9.42, 6.49], [6.02, 13.99, 0.13], [14.27, 2.33, 11.57], [2.94, 13.39, 3.19], [7.07, 12.83, 11.14], [12.29, 9.59, 0.64], [5.02, 0.17, 8.55], [0.29, 1.46, 4.69], [3.57, 9.18, 8.9], [11.78, 0.05, 3.78], [9.7, 11.92, 14.72], [12.01, 12.11, 5.47], [9.15, 0.56, 1.42], [7.48, 4.79, 8.08], [3.67, 9.53, 0.46], [6.79, 3.14, 0.15], [0.75, 10.8, 13.56], [3.13, 9.48, 3.34], [6.68, 3.06, 2.69], [5.52, 5.82, 10.03], [8.29, 8.27, 7.62], [11.17, 6.84, 2.81], [1.94, 8.59, 6.48], [1.58, 2.6, 13.82], [4.46, 8.09, 11.91], [8.27, 11.86, 7.47], [6.07, 9.12, 8.5], [0.02, 1.96, 8.07], [5.96, 2.04, 6.2]], "Se": [[3.53, 5.97, 11.27], [6.39, 14.49, 6.63], [9.68, 10.02, 8.29], [5.18, 9.86, 2.26], [5.09, 8.02, 14.14], [9.21, 8.0, 1.99], [3.62, 7.86, 4.98], [6.3, 11.56, 9.16], [13.91, 11.32, 0.45], [3.36, 9.99, 11.12], [13.17, 7.89, 2.05], [8.53, 1.63, 14.22], [11.48, 0.33, 1.41], [7.54, 5.31, 14.31], [5.19, 13.45, 2.51], [10.84, 11.07, 1.84], [6.21, 11.96, 13.19], [1.85, 2.72, 11.44], [5.43, 5.97, 7.65], [14.09, 1.79, 13.88], [7.84, 8.44, 5.29], [6.14, 0.23, 10.69], [9.3, 6.28, 8.39], [7.21, 5.24, 3.35], [1.84, 4.9, 14.52], [8.08, 3.13, 6.53], [13.55, 13.25, 4.02], [2.94, 11.55, 14.27], [6.93, 3.97, 10.28], [13.67, 0.72, 9.96], [2.24, 7.23, 8.41], [0.88, 2.04, 2.37], [13.19, 11.59, 7.49], [1.89, 11.4, 4.01], [2.92, 0.12, 5.14], [8.38, 1.53, 3.42], [1.85, 8.51, 1.57], [10.83, 4.78, 1.6], [4.37, 2.38, 7.92], [0.58, 8.43, 13.21], [8.14, 13.1, 1.43], [6.62, 7.86, 10.83], [12.47, 7.84, 8.15], [11.39, 9.91, 4.87], [4.83, 2.63, 4.13], [0.03, 8.57, 5.12], [10.76, 6.52, 5.09], [2.55, 10.7, 7.41]], "Te": [[12.31, 2.49, 4.6], [10.98, 8.59, 13.38], [5.03, 2.73, 13.14], [9.67, 12.48, 10.83], [3.42, 0.94, 14.67], [1.08, 5.1, 3.35], [3.37, 4.9, 1.73], [14.3, 8.5, 10.84], [2.9, 13.61, 9.12], [10.78, 13.63, 13.04], [6.42, 10.46, 5.88], [8.49, 9.96, 13.56], [12.77, 5.63, 6.89], [1.28, 13.93, 6.84], [13.11, 4.62, 11.2], [0.32, 12.38, 11.54], [1.48, 3.71, 5.67], [12.24, 1.8, 7.28], [14.68, 4.74, 8.95], [1.11, 14.36, 1.53], [9.96, 13.72, 5.31], [12.83, 10.73, 11.43]]}}, "density": {"method": "The volume that VASP's r²SCAN+rVV10 gave after the learned potential's quench.", "known_error": "It was about 4% under the measured density in 32 chalcogenide glasses and films.", "g_per_cm3": 4.52}, "thermal_conductivity": {"method": "Calculated by the harmonic theory of Allen and Feldman, in r²SCAN+rVV10 without spin, by our plane-wave PAW DFT code. That relaxed the cell's atoms again at its volume, to 0.003 eV/Å, and found its force constants by perturbation theory, at 300 eV and Γ. They were interpolated to 4×4×4 wavevectors, with the long-ranged forces of the Born charges. A mode's diffusivity sums its couplings to the others by the heat flux, and we gave that sum's delta function a Gaussian's standard deviation of 0.36 meV, which is four spacings of the lower half of the modes. The modes have Bose–Einstein statistics, and the structure is frozen at every temperature. Anharmonicity, the long free paths of sound waves, any electrons' heat and a film's interfaces are left out.", "known_error": "It usually reads low, and it failed its check on changes. For about 35 chalcogenide glasses and films at room temperature, it gave a median of about 0.75 of the measured value, and 0.6 to 1.15 for eight in ten. Most bulk selenides read about 0.7, as did Ge₂Sb₂Te₅, the best-measured film, while one laboratory's films and two Te-rich glasses mostly read high. It followed the changes among bulk Ge–Ga–Se glasses, but among like tellurides it did worse than assuming none. Other temperatures are unchecked, and many such glasses soften or crystallise below 600 K.", "cautions": ["Some of these results are doubtful; see the notes after them."], "at_300_k_w_per_m_k": 0.124, "along_x_y_and_z_at_300_k_w_per_m_k": [0.11, 0.118, 0.145], "by_temperature_w_per_m_k": {"100 K": 0.113, "150 K": 0.119, "200 K": 0.122, "250 K": 0.124, "300 K": 0.124, "400 K": 0.125, "500 K": 0.126, "600 K": 0.126}, "notes_on_the_results": {"cautions": ["In this cell, some interpolated modes away from Γ are imaginary, and are left out."]}}, "dielectric_response": {"method": "Perturbation theory in r²SCAN+rVV10 by our DFT code, on one shifted k-point, with the ions' part from the harmonic modes at Γ. One soft mode can dominate that part in a cell.", "known_error": "These weren't checked against measurements, and defect levels in a quenched cell's gap can inflate them. In 99 chalcogenide cells the electronic constant was a median 6% above that of a method in VASP, and the static one 9%. In this cell, the program warned that the k-points may be too few for this response.", "electronic_dielectric_constant": 8.57, "static_dielectric_constant": 14.6, "mean_born_charges_e": {"Ge": 2.31, "Se": -1.32, "Te": -0.26}}, "run_times": ["r²SCAN+rVV10 relaxation, perturbation theory with a field and Allen–Feldman sums in our DFT code (100 atoms): 1,113 s on 16 vCPUs (AMD EPYC)."]}